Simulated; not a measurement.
{"formula": "TiSb2", "space_group": "C2/m", "property": "Bader charges", "method": {"name": "r²SCAN, with Bader's analysis of the density", "program": "our DFT code", "known_error": "In our tests on over 100 crystals, our DFT code's and VASP's mean charges of an element differed by 0.01 e in the median, and by about 0.3 e at most, in perchlorates, where our DFT code's match a calculation with all the electrons."}, "notes": ["Sites are numbered by element in the order of the structure's list, and are given only where an element's atoms differ by 0.05 e or more.", "A Bader charge is not an oxidation state: in a salt it's usually smaller, and in an alloy it also counts how the atoms share the space.", "Our own script averages the atoms' charges, and gives any maximum of the density on a bond between two like atoms of a non-metal or metalloid to those atoms.", "Electrons between the atoms, as in an electride, count as an atom's unless the density has a maximum there.", "The values leave out spin–orbit coupling."], "values": {"mean_charges_e": {"Ti": 1.25, "Sb": -0.63}, "charges_of_unlike_sites_e": {"Sb1": -0.43, "Sb2": -0.83}, "mean_basin_volumes_Å3": {"Ti": 11.7, "Sb": 28.4}}, "structure": {"cell": {"a": 10.118, "b": 3.69, "c": 8.374, "beta": 118.66}, "sites": [["Ti", "4i", 0.1465, 0, 0.1845], ["Sb", "4i", 0.1583, 0, 0.5457], ["Sb", "4i", 0.4006, 0, 0.1076]], "relaxed_in": "r²SCAN", "starting_structure": "a calculated one from the Alexandria database"}, "ground_state": {"method": "r²SCAN", "program": "our DFT code", "energy_above_hull_meV_per_atom": 64, "magnetic_order": "none"}, "notes_on_the_results": {"notes": ["The remaining notes are on the crystal's structure and ground state.", "The crystal lies 64 meV per atom above another structure of this formula, a measured one (COD 8100156) in space group I4/mcm."]}, "run_times": {"this_property": ["Our DFT code, r²SCAN single point with Bader charges (6 atoms, 756 k-points): 53 s on 4 vCPUs (Intel Xeon)."]}}